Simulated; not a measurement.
{"formula": "Al2Te5", "space_group": "Cmc2_1", "property": "electronic permittivity and Born charges", "method": {"name": "HSE06 perturbation theory, with the ions held, on the structure from r²SCAN+rVV10", "program": "dft", "known_error": "In our tests of HSE06 on 19 crystals without moments, the electronic permittivity was typically 2% from the measured one, and at worst 35% too low."}, "notes": ["The indices and the reflectance, at normal incidence, hold well below the gap and above the vibrations, and the polarisability is by Clausius and Mossotti's relation. A single permittivity is a mean over directions, and the single index and the reflectance follow from the mean electronic permittivity. The principal indices are listed lowest first, and the birefringence is their spread.", "Tensors have x along a and y in the plane of a and b, and a Born tensor is that of the atom at its site's listed position, with a row for each direction of the field. An element's sites are numbered in the structure's order.", "The structure's stability wasn't tested in HSE06.", "The values leave out spin–orbit coupling.", "The remaining notes are on the crystal's structure and ground state.", "The gap in r²SCAN+rVV10 is typically 20 to 30% too narrow, by our tests.", "With spin–orbit coupling a gap in r²SCAN+rVV10 is usually too narrow, so it needn't be nearer the real one than the gap without."], "caution": "Some of these results are doubtful; see the notes after them.", "values": {"electronic_permittivity": 10.4, "refractive_index": 3.23, "principal_refractive_indices": [2.731, 2.955, 3.89], "birefringence": 1.159, "reflectance_below_the_gap": 0.278, "electronic_polarisability_Å3_per_formula_unit": 41.7, "electronic_permittivity_tensor": [[15.1, 0, 0], [0, 7.46, 0], [0, 0, 8.73]], "born_charges_e": [{"site": "Al1", "mean": 2.21, "tensor": [[2.59, 0, 0], [0, 2.98, -1.04], [0, 0.16, 1.07]]}, {"site": "Al2", "mean": 2.16, "tensor": [[2.72, 0, 0], [0, 2.72, 0.99], [0, -0.48, 1.03]]}, {"site": "Te1", "mean": -1.45, "tensor": [[-2.28, 0, 0], [0, -1.04, 0.45], [0, -0.33, -1.03]]}, {"site": "Te2", "mean": -2.75, "tensor": [[-5.04, 0, 0], [0, -1.55, 0.51], [0, 0.78, -1.67]]}, {"site": "Te3", "mean": -2.34, "tensor": [[-4.74, 0, 0], [0, -1.23, 0.28], [0, 0.72, -1.06]]}, {"site": "Te4", "mean": 3.54, "tensor": [[8.94, 0, 0], [0, -0.77, 1.88], [0, 1.4, 2.45]]}, {"site": "Te5", "mean": -1.36, "tensor": [[-2.17, 0, 0], [0, -1.11, -0.53], [0, 0.05, -0.8]]}]}, "structure": {"cell": {"a": 4.163, "b": 16.017, "c": 13.818}, "sites": [["Al", "4a", 0, 0.002, 0], ["Al", "4a", 0, 0.3867, 0.3529], ["Te", "4a", 0, 0.0153, 0.8073], ["Te", "4a", 0, 0.146, 0.5717], ["Te", "4a", 0, 0.2406, 0.2747], ["Te", "4a", 0, 0.307, 0.9225], ["Te", "4a", 0, 0.4003, 0.5465]], "relaxed_in": "r²SCAN+rVV10", "starting_structure": "a guess, made by putting other elements into another crystal's structure, and relaxing or resizing it with learned potentials"}, "ground_state": {"method": "r²SCAN+rVV10", "program": "dft", "energy_above_hull_meV_per_atom": 0, "magnetic_order": "none"}, "notes_on_the_results": {"notes": ["Those differ slightly, which adds to the error of any difference between the runs, and can by itself fail a check.", "The field's first k-mesh was too coarse, so HSE06's response is from a finer one.", "Light that passes straight through the layers has indices of 2.731 and 3.890, which differ by 1.159.", "Where the gap without exact exchange is narrow or closed, as it is here, HSE06's electronic permittivity can be far off."]}, "run_times": {"this_property": ["HSE06 single point (14 atoms, 20 k-points): 38 s on 16 vCPUs (Intel Xeon).", "HSE06 DFPT permittivity and Born charges with their ground state (14 atoms, 20 k-points): 16 min on 32 vCPUs (AMD EPYC).", "r²SCAN DFPT permittivity and Born charges with their ground state (14 atoms, 20 k-points): 2.9 min on 16 vCPUs (Intel Xeon).", "r²SCAN DFPT permittivity and Born charges with their ground state (14 atoms, 81 k-points, 300-point k-mesh for the density and further k-points of its own for the field's response): 11 min on 16 vCPUs (Intel Xeon).", "HSE06 DFPT permittivity and Born charges with their ground state (14 atoms, 96 k-points, further k-points of its own for the field's response): 6.0 min on 32 vCPUs (AMD EPYC).", "Together these used 16 vCPU-hours."]}}